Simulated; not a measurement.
{"material": "Pnma ZrPtGe(101) on P4/mmm TiAl(110)", "family": "joints between two conductors", "design": {"substrate": "TiAl", "film": "ZrPtGe", "fit": 1}, "method": "One abrupt interface between two stoichiometric slabs in vacuum, at 0 K, with the film strained to the substrate. Indices are on the axes of each space group's standard setting. Each crystal was relaxed beforehand in r²SCAN+rVV10 in VASP. The learned potential PET-MAD ranked its faces and endings, and with D3 chose the arrangement, and but for magnetic metals and some other magnets set the film's thinning and inner displacements and each slab's far face, which DFT holds as they are. r²SCAN+rVV10 in our DFT code (PAW, 480 eV, dipole correction) relaxed up to 6 Å on each side of the interface, and the same atoms of each slab alone, for up to three pairs of endings. The values are those of the pair with the highest work of separation less the cost of its two cuts, which is the potential's less what the bare slabs gain in DFT.", "check_against_measurements": {"summary": "The works were compared with published values for 30 pairs. The 6 pairs of solid elements, whose values rest on estimated surface energies, were 0.27 J/m² off (root mean square), but the 24 of a metal on a carbide, nitride or boride, mostly measured as liquid drops and then raised by 28% (the median by which the solid metals' calculated surface energies exceed their liquids' measured surface tensions), were 1.3 J/m² too high on average, and their differences hardly beat predicting none (1.15 against 1.26 J/m²). The work functions of 41 faces, nearly all of elements, were 0.31 eV off, and 0.11 eV too low on average. Works between other compounds, and the distance, are unchecked. About a fifth of the library was added after this comparison: most of its magnets, ordered alloys and semimetals, every crystal of over 24 atoms, and those with Pr, Nd or a noble gas.", "properties": {"work of separation": {"bar": "missed, with an error in a change of 1.18 J/m², against a bar of 0.45 and 1.44 for predicting no change", "least_change_taken_as_resolved": "1.45 J/m²"}, "contact potential": {"bar": "missed, with an error in a change of 0.41 eV, against a bar of 0.30 and 0.82 for predicting no change", "least_change_taken_as_resolved": "0.45 eV"}}}, "warnings": ["Nothing tests how far the two crystals would react in time, or whether this interface could be grown. Other faces, endings or oxygen contents can give very different values."], "substrate": {"formula": "TiAl", "space_group": "P4/mmm", "lattice_lengths_A": [2.806, 2.806, 4.061], "face": "(110)", "cells_in_the_ending": 1, "outer_planes_before_relaxing": "TiAl, TiAl at 2.0 Å", "on_the_relaxed_bare_face": "each element's outermost atom lies at a depth of 0.0 Å for Al and 0.0 Å for Ti", "bare_work_function_eV": 4.2}, "film": {"formula": "ZrPtGe", "space_group": "Pnma", "lattice_lengths_A": [6.677, 3.977, 7.685], "face": "(101)", "cells_in_the_ending": 1, "outer_planes_before_relaxing": "PtGe, Pt at 0.6 Å, Zr₂ at 1.2 Å, Ge at 1.4 Å", "on_the_relaxed_bare_face": "each element's outermost atom lies at a depth of 0.0 Å for Ge, 0.5 Å for Pt and 0.9 Å for Zr", "note": "The lattice lengths are the unstrained crystal's, and the bare levels the strained film's.", "bare_work_function_eV": 4.63}, "fit": "2 cells of ZrPtGe(101) on 5 of TiAl(110), with [010] along [1-10], in 80.6 Å² and 132 atoms; the film is strained by −0.2% and −0.3% in the plane and +0.4% along its normal", "values": {"work_of_separation_J_per_m2": 3.46, "shortest_distance_across_A": 2.46, "contact_potential_eV": 0.43}, "standard_errors": {}, "definitions": {"work_of_separation_J_per_m2": "The energy to part the interface into two relaxed slabs, with the film still strained.", "shortest_distance_across_A": "The shortest distance between an atom of the substrate and one of the film.", "contact_potential_eV": "The film's work function less the substrate's, on the bare faces that join."}, "search": ["the learned potential PET-MAD, with D3's dispersion, relaxed 30 placings of 3 pairs of endings, and has a work of separation of 3.75 J/m² for this one", "TiAl ends, before relaxing and in one cell of its face, in TiAl, TiAl at 2.0 Å", "ZrPtGe ends, before relaxing and in one cell of its face, in PtGe, Pt at 0.6 Å, Zr₂ at 1.2 Å, Ge at 1.4 Å", "TiAl's (110) is (100) on the fcc-like axes that are often used for it"], "other_endings": ["in the same DFT with ZrPtGe ending in Ge, Pt at 0.4 Å, Zr₂ at 1.0 Å, Ge at 1.2 Å, which ranks 0.66 J/m² behind: contact potential +0.11 eV and work of separation 2.93 J/m², with a bare work function of 4.31 eV for ZrPtGe and Ge–Al nearest across (its joined cell's furthest atom, of Ti, moved 0.61 Å)", "in the same DFT with ZrPtGe ending in ZrGe, Zr at 0.4 Å, Pt at 0.8 Å, PtGe at 1.3 Å, which ranks 0.78 J/m² behind: contact potential −0.30 eV and work of separation 2.62 J/m², with a bare work function of 3.90 eV for ZrPtGe and Ge–Ti nearest across (its joined cell's furthest atom, of Pt, moved 0.50 Å)"], "bonding": "shortest distance across 2.46 Å (Ge–Al, the film's atom first); contacts within 1.17 times their covalent radii and 0.7 Å of both atoms' shortest: Ge–Al 3.7 per nm² at 2.46–2.76 Å, Pt–Ti 8.7 per nm² at 2.47–3.13 Å, Pt–Al 9.9 per nm² at 2.58–2.88 Å, Ge–Ti 5.0 per nm² at 2.74–2.75 Å, Zr–Al 2.5 per nm² at 2.89–2.93 Å, Zr–Ti 3.7 per nm² at 3.06–3.09 Å", "structure": {"cell_A": [[3.969, 0.0, 0.0], [0.0, 20.307, 0.0], [0.0, 0.0, 40.32]], "symbols": "Ti Al Ti Al Ti Al Ti Al Ti Al Ti Al Ti Al Ti Al Ti Al Ti Al Ti Al Ti Al Ti Al Ti Al Ti Al Ti Al Ti Al Ti Al Ti Al Ti Al Ti Al Ti Al Ti Al Ti Al Ti Al Ti Al Ti Al Ti Al Ti Al Ti Al Pt Ge Pt Zr Zr Ge Ge Zr Zr Pt Ge Pt Pt Ge Pt Zr Zr Ge Ge Zr Zr Pt Ge Pt Pt Ge Pt Zr Zr Ge Ge Zr Zr Pt Ge Pt Pt Ge Pt Zr Zr Ge Ge Zr Zr Pt Ge Pt Pt Ge Pt Zr Zr Ge Ge Zr Zr Pt Ge Pt Pt Ge Pt Zr Zr Ge Ge Zr Zr Pt Ge Pt", "substrate_atoms": 60, "positions_from_the_learned_potential_A": [[1.98, 20.31, 7.4], [3.97, 2.03, 7.4], [0.0, 20.3, 9.36], [1.98, 2.03, 9.33], [1.98, 20.31, 11.33], [3.97, 2.03, 11.33], [0.0, 0.0, 13.33], [1.98, 2.02, 13.37], [1.99, 20.19, 15.3], [0.0, 1.98, 15.43], [0.0, 19.95, 17.3], [1.99, 1.9, 17.39], [1.98, 4.06, 7.4], [3.97, 6.09, 7.4], [0.0, 4.06, 9.36], [1.98, 6.09, 9.33], [1.98, 4.06, 11.33], [3.97, 6.09, 11.33], [0.0, 4.05, 13.37], [1.98, 6.1, 13.34], [1.99, 4.08, 15.39], [3.97, 6.18, 15.33], [0.01, 4.22, 17.42], [1.98, 6.46, 17.23], [1.98, 8.12, 7.4], [3.97, 10.15, 7.4], [0.0, 8.12, 9.36], [1.98, 10.15, 9.33], [1.98, 8.12, 11.33], [3.97, 10.15, 11.33], [0.0, 8.14, 13.28], [1.98, 10.18, 13.25], [1.99, 8.27, 15.24], [0.0, 10.25, 15.2], [0.0, 8.42, 17.25], [1.99, 10.36, 17.21], [1.98, 12.18, 7.4], [3.97, 14.21, 7.4], [0.0, 12.18, 9.36], [1.98, 14.21, 9.33], [1.98, 12.18, 11.33], [3.97, 14.21, 11.33], [0.0, 12.2, 13.23], [1.98, 14.2, 13.23], [1.99, 12.21, 15.19], [0.0, 14.18, 15.16], [0.0, 12.32, 17.21], [1.99, 14.12, 17.28], [1.98, 16.24, 7.4], [3.97, 18.27, 7.4], [0.0, 16.24, 9.36], [1.98, 18.27, 9.33], [1.98, 16.24, 11.33], [3.97, 18.27, 11.33], [0.0, 16.22, 13.24], [1.98, 18.26, 13.28], [1.99, 16.18, 15.17], [0.0, 18.16, 15.22], [0.01, 16.0, 17.15], [1.99, 18.01, 17.26], [1.99, 0.7, 32.61], [0.01, 5.89, 32.92], [1.99, 4.58, 32.3], [0.01, 2.59, 32.11], [1.99, 7.57, 31.9], [0.01, 9.53, 32.07], [2.0, 3.25, 30.21], [0.01, 5.37, 30.12], [1.99, 0.43, 29.99], [0.01, 8.52, 29.65], [1.99, 7.0, 29.13], [0.01, 2.54, 28.89], [2.0, 4.65, 28.05], [0.01, 0.28, 27.86], [1.99, 8.93, 27.43], [0.01, 6.73, 27.02], [2.0, 1.87, 26.75], [0.01, 3.97, 26.64], [1.99, 7.59, 25.28], [0.01, 9.69, 25.17], [1.99, 4.83, 24.9], [0.01, 2.64, 24.5], [1.99, 1.1, 24.11], [0.01, 7.06, 23.86], [2.0, 9.01, 22.93], [0.01, 4.73, 22.98], [1.99, 3.16, 22.55], [0.01, 0.94, 22.06], [1.99, 6.22, 21.75], [0.01, 8.23, 21.5], [1.99, 1.89, 20.39], [0.01, 3.87, 20.49], [1.99, 8.74, 19.61], [0.01, 6.66, 19.25], [1.99, 4.94, 19.14], [0.01, 1.5, 18.96], [1.99, 10.85, 32.61], [0.01, 16.04, 32.92], [1.99, 14.73, 32.3], [0.01, 12.74, 32.11], [1.99, 17.72, 31.9], [0.01, 19.68, 32.07], [2.0, 13.41, 30.21], [0.01, 15.52, 30.12], [1.99, 10.58, 29.99], [0.01, 18.68, 29.65], [1.99, 17.15, 29.13], [0.01, 12.69, 28.89], [2.0, 14.81, 28.05], [0.01, 10.43, 27.86], [1.99, 19.08, 27.43], [0.01, 16.88, 27.02], [2.0, 12.03, 26.75], [0.01, 14.13, 26.64], [1.99, 17.74, 25.28], [0.01, 19.84, 25.17], [1.99, 14.99, 24.9], [0.01, 12.8, 24.5], [1.99, 11.31, 24.0], [0.01, 17.09, 23.81], [2.0, 19.11, 23.04], [0.01, 14.73, 22.71], [1.99, 13.21, 22.17], [0.0, 11.08, 21.86], [1.99, 16.43, 21.73], [0.01, 18.54, 21.56], [1.99, 12.1, 19.81], [0.0, 14.14, 19.87], [1.99, 19.55, 19.78], [0.01, 17.61, 19.21], [1.99, 15.96, 19.05], [0.0, 10.63, 19.07]], "relaxed_positions_A": [[1.98, 20.31, 7.4], [3.97, 2.03, 7.4], [0.0, 20.3, 9.36], [1.98, 2.03, 9.33], [1.98, 20.31, 11.33], [3.97, 2.03, 11.33], [-0.0, 0.01, 13.33], [1.98, 2.02, 13.4], [1.99, 20.2, 15.32], [0.0, 1.98, 15.46], [0.0, 19.96, 17.34], [1.99, 1.86, 17.45], [1.98, 4.06, 7.4], [3.97, 6.09, 7.4], [0.0, 4.06, 9.36], [1.98, 6.09, 9.33], [1.98, 4.06, 11.33], [3.97, 6.09, 11.33], [-0.0, 4.04, 13.37], [1.98, 6.09, 13.37], [1.99, 4.06, 15.44], [3.97, 6.15, 15.36], [0.0, 4.22, 17.49], [1.99, 6.44, 17.24], [1.98, 8.12, 7.4], [3.97, 10.15, 7.4], [0.0, 8.12, 9.36], [1.98, 10.15, 9.33], [1.98, 8.12, 11.33], [3.97, 10.15, 11.33], [-0.0, 8.14, 13.3], [1.98, 10.18, 13.27], [1.99, 8.27, 15.27], [0.0, 10.25, 15.22], [0.0, 8.42, 17.25], [1.99, 10.36, 17.24], [1.98, 12.18, 7.4], [3.97, 14.21, 7.4], [0.0, 12.18, 9.36], [1.98, 14.21, 9.33], [1.98, 12.18, 11.33], [3.97, 14.21, 11.33], [-0.0, 12.19, 13.24], [1.98, 14.2, 13.26], [1.98, 12.21, 15.21], [0.0, 14.19, 15.19], [0.0, 12.29, 17.24], [1.99, 14.12, 17.26], [1.98, 16.24, 7.4], [3.97, 18.27, 7.4], [0.0, 16.24, 9.36], [1.98, 18.27, 9.33], [1.98, 16.24, 11.33], [3.97, 18.27, 11.33], [-0.0, 16.22, 13.24], [1.98, 18.26, 13.3], [1.99, 16.19, 15.19], [0.0, 18.16, 15.25], [0.0, 16.0, 17.19], [1.99, 18.0, 17.32], [1.99, 0.71, 32.68], [0.0, 5.9, 32.99], [1.99, 4.58, 32.36], [0.01, 2.59, 32.18], [1.99, 7.57, 31.97], [0.0, 9.53, 32.13], [1.99, 3.26, 30.27], [0.0, 5.38, 30.19], [1.99, 0.44, 30.05], [0.01, 8.53, 29.71], [1.99, 7.0, 29.19], [0.01, 2.54, 28.96], [1.99, 4.66, 28.12], [0.0, 0.28, 27.93], [1.99, 8.93, 27.49], [0.0, 6.74, 27.09], [1.99, 1.88, 26.82], [0.01, 3.98, 26.71], [1.99, 7.6, 25.35], [0.0, 9.69, 25.24], [1.99, 4.84, 24.97], [0.0, 2.65, 24.56], [1.99, 1.11, 24.17], [0.0, 7.06, 23.92], [1.99, 9.02, 23.0], [0.0, 4.74, 23.01], [1.99, 3.17, 22.61], [0.0, 0.95, 22.1], [1.99, 6.25, 21.8], [0.0, 8.29, 21.55], [1.99, 1.9, 20.46], [0.0, 3.85, 20.52], [1.99, 8.68, 19.6], [0.0, 6.66, 19.32], [1.99, 4.98, 19.21], [0.0, 1.45, 19.04], [1.99, 10.86, 32.68], [0.0, 16.05, 32.99], [1.99, 14.74, 32.36], [0.01, 12.75, 32.18], [1.99, 17.73, 31.97], [0.0, 19.69, 32.13], [1.99, 13.41, 30.27], [0.0, 15.53, 30.19], [1.99, 10.59, 30.05], [0.01, 18.68, 29.71], [1.99, 17.16, 29.19], [0.01, 12.7, 28.96], [1.99, 14.81, 28.12], [0.0, 10.43, 27.93], [1.99, 19.09, 27.49], [0.0, 16.89, 27.09], [1.99, 12.03, 26.82], [0.01, 14.13, 26.71], [1.99, 17.75, 25.35], [0.0, 19.85, 25.24], [1.99, 14.99, 24.97], [0.0, 12.8, 24.56], [1.99, 11.29, 24.08], [0.0, 17.08, 23.89], [1.99, 19.11, 23.1], [0.0, 14.77, 22.75], [1.99, 13.24, 22.34], [0.0, 11.1, 21.94], [1.99, 16.48, 21.75], [0.0, 18.56, 21.6], [1.99, 12.09, 19.97], [0.0, 14.14, 19.95], [1.99, 19.55, 19.81], [0.0, 17.51, 19.28], [1.99, 15.88, 19.1], [0.0, 10.66, 19.13]], "largest_force_eV_per_A": 0.047}, "run_times": ["structure search with the learned potential PET-MAD and D3 (132 atoms): 561 s on 16 vCPUs (AMD EPYC).", "r²SCAN+rVV10 relaxation of a slab in our DFT code, 7 runs (60 to 132 atoms): 41 to 491 s each on 16 vCPUs (AMD EPYC, Intel Xeon).", "r²SCAN+rVV10 single point of a slab in our DFT code, 7 runs (60 to 132 atoms): 42 to 294 s each on 16 vCPUs (AMD EPYC, Intel Xeon)."]}